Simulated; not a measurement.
{"formula": "Na6MnS4", "space_group": "P6_3mc", "property": "magnetic ordering temperature, exchange couplings and magnons", "method": {"name": "r²SCAN fit to collinear orders' energies, with a classical Monte Carlo", "program": "The DFT code and UppASD 6.0.2", "known_error": "On insulators in our tests, it came within a quarter of the measured ordering temperature for 8 of 17, and was mostly too high."}, "notes": ["These values belong to the calculated collinear order, which may well not be the real one, and another order would have others.", "The couplings are from the energies of collinear orders, with the relaxed crystal held. 10 runs were made, in cells of up to 44 atoms. The k-meshes have 12 to 36 points.", "The model leaves out anisotropy, which can hold a collinear order against a small gain.", "The Curie–Weiss temperature is much rougher than an ordering temperature, and can have the wrong sign where couplings compete.", "A coupling's neighbours are the number of such pairs that an atom of its first site has, on average.", "With the same couplings, quantum spins S would have mean-field and Curie–Weiss temperatures (S + 1)/S times as large as these classical ones.", "For Cr, Mn, Fe and Ni, r²SCAN's couplings are about 1.2 to 2.2 times too strong (judging by Alaei et al., arXiv:2504.15764). Classical spins order too low, which partly hides that in the temperature.", "The remaining notes are on the crystal's structure and ground state.", "r²SCAN can choose the wrong magnetic order, or give one to a crystal that really has none."], "caution": "Some of these results are doubtful; see the notes after them.", "structure": {"cell": {"a": 8.956, "c": 6.919}, "sites": [["Na", "6c", 0.1464, 0.8536, 0], ["Na", "6c", 0.4679, 0.5321, 0.3312], ["Mn", "2b", "1/3", "2/3", 0.7137], ["S", "2b", "1/3", "2/3", 0.0617], ["S", "6c", 0.1862, 0.8138, 0.6049]], "relaxed_in": "r²SCAN", "starting_structure": "a measured one from the Crystallography Open Database"}, "values": {"neel_temperature_K": null, "mean_field_temperature_K": null, "curie_weiss_temperature_K": -6.9, "model_keeps_the_order": false, "magnon_bandwidth_meV": null, "mean_spins_with_what_they_induce_μB": {"Mn": 5.0}, "chief_couplings": [{"pair": "Mn–Mn", "distance_Å": 6.22, "neighbours": 6, "spins": "half opposed", "J_meV": -0.02}, {"pair": "Mn–Mn", "distance_Å": 6.92, "neighbours": 2, "spins": "opposed", "J_meV": -0.19}, {"pair": "Mn–Mn", "distance_Å": 8.96, "neighbours": 6, "spins": "67% opposed", "J_meV": -0.21}]}, "ground_state": {"method": "r²SCAN", "program": "dft", "energy_above_hull_meV_per_atom": 0, "magnetic_order": "antiferromagnetic"}, "notes_on_the_results": {"notes": ["They are fitted to E = −Σ J e·e over pairs of unit vectors, so a positive J favours parallel spins. There are 3 couplings, out to 9.0 Å, which take in those of longer bonds. The fit misses the energies by 0.04 meV per spin, where those energies span 1.3 meV per spin. So large a misfit could hide weak couplings that matter, so the results are rough.", "All of one atom's couplings add up to: Mn +0.80 meV. In such a sum each counts as positive where it favours this order. In the model, parallel spins lie 1.3 meV per spin above this order, with the structure held.", "Cooled in UppASD, the model ends in a spiral or canted state, 0.11 meV per spin below this order. That gain is 21.0% of the cooled state's energy. In that state the Mn–Mn pairs at 8.96 Å that are parallel in this order have a mean cosine of −0.50, and the Mn–Mn pairs at 8.96 Å that are opposed in this order have a mean cosine of −0.50.", "In a classical Monte Carlo (UppASD) the cooled state orders at 2.3 K, against 3.9 K in mean field. Since that state isn't the collinear order that was calculated, neither of its temperatures is given as a value. The order's stiffness depends on distant couplings, which stand in for all longer ones, so the Monte Carlo's figure is rough.", "The remaining notes are on the crystal's structure and ground state.", "Learned potentials relaxed some other structures of this formula and put them higher, and DFT didn't calculate them, so one may still be lower.", "Without a U, the gap in r²SCAN of a compound with moments on an open d shell can be several times too narrow."]}, "run_times": {"this_property": ["r²SCAN single point, 8 runs (44 atoms, spin-polarised): from 20 s (12 k-points) to 29 s (18 k-points) on 16 vCPUs (AMD EPYC), summing to 3.0 min.", "r²SCAN single point, 2 runs (22 atoms, 36 k-points, spin-polarised): 32 to 33 s each on 4 vCPUs (AMD EPYC).", "UppASD, classical Heisenberg Monte Carlo temperature scan with the model's ground state (4 spins and 28 couplings per cell, supercells of some thousands of spins): 37 s on 16 vCPUs (Intel Xeon).", "Together these used 62 vCPU-minutes."]}}